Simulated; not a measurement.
{"subject": "A step of wet etching: the Si–N bond of SiF₃–N(CH₃)SiH₃, attacked in water by water, with 3 further water molecules", "context": "The cluster is a free molecule that stands for one site of SiCN, with no lattice to hold it. The etchant is met in rinses and every aqueous bath. Clusters and etchants are crossed systematically, so this needn't be a workable etch, and one step's rate isn't a film's etch rate.", "cluster_smiles": "C[N:2]([SiH3])[Si:1](F)(F)F", "etchant_smiles": "[OH2:3]", "numbered_atoms": "1 is the centre, 2 leaves it, and 3 or an atom like it attacks. Protons on N, O, S and halogens are free to move, so the names are of the starting forms.", "total_charge": 0, "method": {"search": "A learned potential (OrbMol-v2), with a correction for the solvent that we fitted to DFT, searched at random for the complexes, intermediates and saddles, with protons passing directly or by way of the other molecules. It kept only paths on which the named etchant breaks the named bond, though a water may bind the centre too, and which leave the cluster's other bonds whole. So an attack by another of the molecules, on another bond or on a capping group may be faster. Most of that search ran on a quicker network that we taught to copy the potential, which then refined the lowest. All structures are closed shells, so no path by way of radicals, or of the solid's own electrons and holes, was searched.", "structures_and_vibrations": "B3LYP-D4 in PySCF, in a C-PCM continuum of water with SMD's radii (but at least 2 Å for metals), then converged the lowest candidates, followed each saddle downhill to both its ends by relaxations in short steps, and gave the vibrations, by differences of its forces. Its basis is def2-SVP on H to F, and def2-TZVP on heavier atoms without the main groups' f functions, with diffuse functions on N, chalcogens and halogens. Every structure, vibration and energy here is from DFT or beyond. ", "energies": "Final energies are single points by PySCF, in the def2-TZVPD basis with density fitting, in SMD's continuum of water at 25 °C, with SMD18's radii for Br and I and at least 2 Å for each metal. Elements past Kr have def2's scalar-relativistic core potentials, and there is no other relativity, no spin–orbit coupling and no counterpoise correction. The second continuum is C-PCM, with 1.2 times the van der Waals radii (1.32 Å for H, and at least 2.4 Å for metals) and no surface tensions. The values in a vacuum are on the same structures. There most ions with two or more negative charges don't bind their last electrons, which only the basis holds in. CCSD(T) is a composite estimate of its basis limit in a vacuum, with ωB97M-V's solvation energy added: Hartree–Fock in quadruple zeta, MP2's correlation extrapolated from triple and quadruple zeta (both by PySCF), and Psi4's DLPNO-CCSD(T) less its local MP2 in triple zeta, with its normal cut-offs, but for a tight one on pairs and looser ones on triples. The bases are jun-cc-pV(n+d)Z for H, B to F and Al to Cl, cc-pwCVnZ for the d block, and aug-cc-pwCVnZ less its highest diffuse shell for the heavier p block, with core potentials from Cu on. The d block's outer cores and the heavier p block's d shells are correlated, and other cores are frozen. On 14 small reactions of ours, the local approximation was 0.014 eV (0.6% of their mean size) from canonical CCSD(T) on average, and at most 0.04 eV (3%), and bound every complex a little too weakly.", "charges_and_bond_orders": "Charges, Wiberg's bond orders (both in intrinsic atomic orbitals) and frontier levels are ωB97M-V's in SMD. Atoms are numbered by their lines in that point's own structure, and angles are in degrees.", "free_energies": "A free energy adds to each method's energy the zero-point and thermal terms of a rigid rotor and harmonic oscillator, with Grimme's free-rotor entropy for soft modes, at 1 mol/L. Each state is the lowest arrangement that was found for it, with no symmetry number or entropy of conformers, so values are for one bond. Changes of conformer and of hydrogen bonds, the moves of protons away from an intermediate's centre or within the reactants' and products' complexes, and a metal's uptake of water are all taken to be fast.", "barriers_and_rates": "The barrier is the largest rise in free energy along the path, from the separate reactants, their complex, or any intermediate that is reached before that rise's top. B3LYP-D4, with estimated thermal terms, judges which minima off the path are so reached. But where such a minimum seemed deep enough to raise the barrier, and its way in lay within about 30 kJ/mol of that top, ωB97M-V at 25 °C settles it for all methods. Every method's barrier is along the path that is lowest by ωB97M-V, which needn't be its own lowest. Rates are Eyring's, with no tunnelling or recrossing. The continuum is that of pure water at 25 °C at every temperature, which is a rough stand-in for a hot or concentrated bath, and its own entropy is counted in the energy. Bringing molecules together costs a gas's entropy here, so a barrier from the separate reactants probably grows too fast with temperature, by roughly 15 kJ/mol in 100 K, and these rates give no reliable activation energy."}, "known_errors": "These calculations missed their check against measurements, in every method. On 31 measured rates of molecules in water, ωB97M-V's barriers are 13 kJ/mol (17%) off on average, which is over a hundredfold in rate. It orders 49 of 53 clearly different pairs of molecules' rates rightly, but its differences are about as far off as the measured ones are large. Against 19 etch rates of Si, Ge and their compounds, each taken as one site's barrier, it's 27 kJ/mol (30%) off, and orders only 16 of 21 clear pairs rightly, so it doesn't predict selectivities. Its 22 activation energies are 30 kJ/mol (51%) too low on average. No molecule tested an oxidation, fluoride's attack on Si, or any bond of Si or Ge but Si–O, and nothing tested HfO₂, ZrO₂, a low-k film or any III–V compound but AlN. For Si–N bonds, ωB97M-V's barriers are 38 kJ/mol (40%) too low on average against six etch rates of silicon nitride, and they wrongly make it faster than silica in dilute HF. In our own tests, three new searches in place of the one, with an earlier and less thorough way of following them up, moved 102 barriers by 4 kJ/mol (6%) on average, 13 of them by over 10, and by at most 26. Converging and vibrating the structures again in a triple-zeta basis on every atom moved 21 smaller cases' barriers by 1.2 kJ/mol (1.4%) on average, and by at most 4. The forces leave out the grid's response. Adding it, on a finer grid, moved 34 structures' free energies by 0.3 kJ/mol on average (0.4% of a typical barrier), and by at most 3.", "separate_reactants": {"about": "The zero of every level is the cluster alone at 1 mol/L, and the etchant together with its waters at 13.8 mol/L, which is pure water's 55.3 shared among such clusters, each in the continuum.", "cluster": {"centre": "Si4", "centre's_charge": 2.08, "centre's_neighbours": [{"atoms": "Si4–N2", "group": "N(C)(Si), which leaves", "length_ang": 1.668, "bond_order": 0.84, "charge": -1.05, "hydrogen_bonds_accepted": 0}, {"atoms": "Si4–F5", "group": "F", "length_ang": 1.59, "bond_order": 0.66, "charge": -0.57, "hydrogen_bonds_accepted": 0, "angle_from_the_leaving_atom": 112}, {"atoms": "Si4–F6", "group": "F", "length_ang": 1.596, "bond_order": 0.65, "charge": -0.57, "hydrogen_bonds_accepted": 0, "angle_from_the_leaving_atom": 114}, {"atoms": "Si4–F7", "group": "F", "length_ang": 1.596, "bond_order": 0.65, "charge": -0.57, "hydrogen_bonds_accepted": 0, "angle_from_the_leaving_atom": 114}], "highest_filled_eV": -10.039, "lowest_empty_eV": 0.793, "imaginary_modes_counted_as_real_per_cm": ["41i"]}, "etchant_with_its_waters": {"molecules": "4 H₂O", "highest_filled_eV": -11.552}}, "mechanism": "associative: the centre takes a new group, and the bond breaks afterwards", "lowest_path_found": [{"point": "the reactants' complex", "molecules": "Si₂CH₆NF₃ + 4 H₂O", "free_energy_at_25_C_kJ_per_mol": {"ωB97M-V": 23.2, "PBE0-D3(BJ)": 25.8, "r²SCAN-D4": 21.9, "LC-ωPBE-D3(BJ)": 25.1, "CCSD(T)": 27.1, "ωB97M-V in C-PCM": 27.7}, "energy_without_thermal_terms_by_ωB97M-V_kJ_per_mol": -21.8, "centre": "Si4", "centre's_charge": 2.06, "centre's_neighbours": [{"atoms": "Si4–N2", "group": "N(C)(Si), which leaves", "length_ang": 1.669, "bond_order": 0.84, "charge": -1.05, "hydrogen_bonds_accepted": 0}, {"atoms": "Si4–F5", "group": "F", "length_ang": 1.589, "bond_order": 0.66, "charge": -0.56, "hydrogen_bonds_accepted": 0, "angle_from_the_leaving_atom": 113}, {"atoms": "Si4–F6", "group": "F", "length_ang": 1.595, "bond_order": 0.65, "charge": -0.57, "hydrogen_bonds_accepted": 0, "angle_from_the_leaving_atom": 116}, {"atoms": "Si4–F7", "group": "F", "length_ang": 1.6, "bond_order": 0.65, "charge": -0.57, "hydrogen_bonds_accepted": 0, "angle_from_the_leaving_atom": 112}]}, {"point": "saddle 1", "what": "Between the two ends of its descents, Si4–O11 forms.", "unstable_mode_per_cm": "150i", "that_mode_mostly_changes": ["Si4–O11"], "free_energy_at_25_C_kJ_per_mol": {"ωB97M-V": 38.1, "PBE0-D3(BJ)": 42.5, "r²SCAN-D4": 37.2, "LC-ωPBE-D3(BJ)": 41.1, "CCSD(T)": 46.1, "ωB97M-V in C-PCM": 42.4}, "energy_without_thermal_terms_by_ωB97M-V_kJ_per_mol": -14.8, "centre": "Si4", "centre's_charge": 2.01, "centre's_neighbours": [{"atoms": "Si4–N2", "group": "N(C)(Si), which leaves", "length_ang": 1.689, "bond_order": 0.81, "charge": -1.04, "hydrogen_bonds_accepted": 0}, {"atoms": "Si4–F5", "group": "F", "length_ang": 1.635, "bond_order": 0.59, "charge": -0.6, "hydrogen_bonds_accepted": 0, "angle_from_the_leaving_atom": 103}, {"atoms": "Si4–F6", "group": "F", "length_ang": 1.603, "bond_order": 0.64, "charge": -0.57, "hydrogen_bonds_accepted": 0, "angle_from_the_leaving_atom": 118}, {"atoms": "Si4–F7", "group": "F", "length_ang": 1.608, "bond_order": 0.63, "charge": -0.58, "hydrogen_bonds_accepted": 0, "angle_from_the_leaving_atom": 120}, {"atoms": "Si4–O11", "group": "OH₂", "length_ang": 2.311, "bond_order": 0.2, "charge": -0.71, "hydrogen_bonds_accepted": 1, "angle_from_the_leaving_atom": 88}]}, {"point": "intermediate 1", "what": "an adduct", "molecules": "Si₂CH₈NOF₃ + 3 H₂O", "free_energy_at_25_C_kJ_per_mol": {"ωB97M-V": 12.4, "PBE0-D3(BJ)": 14.0, "r²SCAN-D4": 6.5, "LC-ωPBE-D3(BJ)": 10.7, "CCSD(T)": 21.6, "ωB97M-V in C-PCM": 19.9}, "energy_without_thermal_terms_by_ωB97M-V_kJ_per_mol": -37.2, "centre": "Si4", "centre's_charge": 1.97, "centre's_neighbours": [{"atoms": "Si4–N2", "group": "N(C)(Si), which leaves", "length_ang": 1.72, "bond_order": 0.77, "charge": -1.03, "hydrogen_bonds_accepted": 0}, {"atoms": "Si4–F5", "group": "F", "length_ang": 1.696, "bond_order": 0.5, "charge": -0.61, "hydrogen_bonds_accepted": 1, "angle_from_the_leaving_atom": 95}, {"atoms": "Si4–F6", "group": "F", "length_ang": 1.639, "bond_order": 0.6, "charge": -0.6, "hydrogen_bonds_accepted": 0, "angle_from_the_leaving_atom": 122}, {"atoms": "Si4–F7", "group": "F", "length_ang": 1.7, "bond_order": 0.49, "charge": -0.63, "hydrogen_bonds_accepted": 0, "angle_from_the_leaving_atom": 91}, {"atoms": "Si4–O11", "group": "OH₂", "length_ang": 1.737, "bond_order": 0.55, "charge": -0.72, "hydrogen_bonds_accepted": 0, "angle_from_the_leaving_atom": 124}], "imaginary_modes_counted_as_real_per_cm": ["19i"]}, {"point": "saddle 2", "what": "Between the two ends of its descents, H24 moves from O11 to N2.", "unstable_mode_per_cm": "32i", "that_mode_mostly_changes": ["O11–H24"], "free_energy_at_25_C_kJ_per_mol": {"ωB97M-V": 40.9, "PBE0-D3(BJ)": 45.2, "r²SCAN-D4": 36.9, "LC-ωPBE-D3(BJ)": 39.0, "CCSD(T)": 55.6, "ωB97M-V in C-PCM": 60.4}, "energy_without_thermal_terms_by_ωB97M-V_kJ_per_mol": -10.3, "centre": "Si4", "centre's_charge": 1.93, "centre's_neighbours": [{"atoms": "Si4–N2", "group": "N(C)(Si), which leaves", "length_ang": 1.735, "bond_order": 0.74, "charge": -1.03, "hydrogen_bonds_accepted": 0}, {"atoms": "Si4–F5", "group": "F", "length_ang": 1.765, "bond_order": 0.43, "charge": -0.59, "hydrogen_bonds_accepted": 1, "angle_from_the_leaving_atom": 93}, {"atoms": "Si4–F6", "group": "F", "length_ang": 1.646, "bond_order": 0.58, "charge": -0.61, "hydrogen_bonds_accepted": 0, "angle_from_the_leaving_atom": 120}, {"atoms": "Si4–F7", "group": "F", "length_ang": 1.721, "bond_order": 0.47, "charge": -0.63, "hydrogen_bonds_accepted": 0, "angle_from_the_leaving_atom": 90}, {"atoms": "Si4–O11", "group": "OH", "length_ang": 1.66, "bond_order": 0.73, "charge": -0.94, "hydrogen_bonds_accepted": 0, "angle_from_the_leaving_atom": 123}], "other_changing_bonds": [{"atoms": "N2–H24", "length_ang": 2.936, "bond_order": 0}, {"atoms": "O11–H24", "length_ang": 2.849, "bond_order": 0}]}, {"point": "intermediate 2", "what": "an adduct", "molecules": "Si₂CH₈NOF₃ + 3 H₂O", "free_energy_at_25_C_kJ_per_mol": {"ωB97M-V": -23.9, "PBE0-D3(BJ)": -20.9, "r²SCAN-D4": -27.2, "LC-ωPBE-D3(BJ)": -25.7, "CCSD(T)": -18.7, "ωB97M-V in C-PCM": -19.7}, "energy_without_thermal_terms_by_ωB97M-V_kJ_per_mol": -82.4, "centre": "Si4", "centre's_charge": 2.0, "centre's_neighbours": [{"atoms": "Si4–N2", "group": "NH(C)(Si), which leaves", "length_ang": 1.988, "bond_order": 0.42, "charge": -0.79, "hydrogen_bonds_accepted": 0}, {"atoms": "Si4–F5", "group": "F", "length_ang": 1.67, "bond_order": 0.56, "charge": -0.62, "hydrogen_bonds_accepted": 0, "angle_from_the_leaving_atom": 178}, {"atoms": "Si4–F6", "group": "F", "length_ang": 1.629, "bond_order": 0.6, "charge": -0.59, "hydrogen_bonds_accepted": 0, "angle_from_the_leaving_atom": 87}, {"atoms": "Si4–F7", "group": "F", "length_ang": 1.628, "bond_order": 0.6, "charge": -0.59, "hydrogen_bonds_accepted": 0, "angle_from_the_leaving_atom": 87}, {"atoms": "Si4–O10", "group": "OH", "length_ang": 1.64, "bond_order": 0.73, "charge": -0.9, "hydrogen_bonds_accepted": 1, "angle_from_the_leaving_atom": 86}], "imaginary_modes_counted_as_real_per_cm": ["18i"]}, {"point": "held point 1", "what": "No lower saddle was found for this part, in which Si4–N2 breaks. In its place this is the structure relaxed with N2–Si4 held apart, from which DFT falls to the bonded side when it's let go.", "force_left_on_that_bond_eV_per_ang": 0.11, "free_energy_at_25_C_kJ_per_mol": {"ωB97M-V": -12.9, "PBE0-D3(BJ)": -14.1, "r²SCAN-D4": -21.1, "LC-ωPBE-D3(BJ)": -11.2, "CCSD(T)": -7.8, "ωB97M-V in C-PCM": -11.8}, "energy_without_thermal_terms_by_ωB97M-V_kJ_per_mol": -51.2, "centre": "Si4", "centre's_charge": 2.12, "centre's_neighbours": [{"atoms": "Si4–N2", "group": "NH(C)(Si), which leaves", "length_ang": 3.416, "bond_order": 0, "charge": -0.86, "hydrogen_bonds_accepted": 0}, {"atoms": "Si4–F5", "group": "F", "length_ang": 1.589, "bond_order": 0.65, "charge": -0.57, "hydrogen_bonds_accepted": 0, "angle_from_the_leaving_atom": 73}, {"atoms": "Si4–F6", "group": "F", "length_ang": 1.589, "bond_order": 0.65, "charge": -0.57, "hydrogen_bonds_accepted": 0, "angle_from_the_leaving_atom": 72}, {"atoms": "Si4–F7", "group": "F", "length_ang": 1.593, "bond_order": 0.65, "charge": -0.57, "hydrogen_bonds_accepted": 0, "angle_from_the_leaving_atom": 175}, {"atoms": "Si4–O10", "group": "OH", "length_ang": 1.583, "bond_order": 0.85, "charge": -0.93, "hydrogen_bonds_accepted": 1, "angle_from_the_leaving_atom": 76}], "other_imaginary_modes_counted_as_real_per_cm": ["2i"]}, {"point": "the products' complex", "molecules": "SiH₂O₂F₃⁻ + SiCH₈N⁺ + 2 H₂O", "free_energy_at_25_C_kJ_per_mol": {"ωB97M-V": -63.1, "PBE0-D3(BJ)": -59.7, "r²SCAN-D4": -67.4, "LC-ωPBE-D3(BJ)": -65.1, "CCSD(T)": -56.7, "ωB97M-V in C-PCM": -62.2}, "energy_without_thermal_terms_by_ωB97M-V_kJ_per_mol": -123.4, "centre": "Si4", "centre's_charge": 2.0, "centre's_neighbours": [{"atoms": "Si4–N2", "group": "NH₂(C)(Si), which leaves", "length_ang": 3.807, "bond_order": 0, "charge": -0.65, "hydrogen_bonds_accepted": 0}, {"atoms": "Si4–F5", "group": "F", "length_ang": 1.641, "bond_order": 0.59, "charge": -0.61, "hydrogen_bonds_accepted": 0}, {"atoms": "Si4–F6", "group": "F", "length_ang": 1.709, "bond_order": 0.51, "charge": -0.65, "hydrogen_bonds_accepted": 0}, {"atoms": "Si4–F7", "group": "F", "length_ang": 1.697, "bond_order": 0.49, "charge": -0.64, "hydrogen_bonds_accepted": 0}, {"atoms": "Si4–O8", "group": "OH", "length_ang": 1.674, "bond_order": 0.68, "charge": -0.89, "hydrogen_bonds_accepted": 1}, {"atoms": "Si4–O11", "group": "OH", "length_ang": 1.674, "bond_order": 0.68, "charge": -0.89, "hydrogen_bonds_accepted": 1}]}], "barrier": {"at_25_C_kJ_per_mol": {"ωB97M-V": 40.9, "PBE0-D3(BJ)": 45.2, "r²SCAN-D4": 37.2, "LC-ωPBE-D3(BJ)": 41.1, "CCSD(T)": 55.6, "ωB97M-V in C-PCM": 60.4}, "range_over_the_methods_kJ_per_mol": 23.2, "that_range_as_percent_of_ωB97M-V's_barrier": 57, "by_ωB97M-V_it_runs": "from the separate reactants to saddle 2", "its_parts_by_ωB97M-V_kJ_per_mol": {"energy_in_a_vacuum": 101.5, "the_continuum": -111.9, "zero_point_energy": 6.1, "thermal_enthalpy": -1.1, "minus_T_times_entropy": 46.3}, "the_same_rise_by_the_structures'_B3LYP-D4_kJ_per_mol": 43.9}, "rates": [{"celsius": 25, "barrier_by_ωB97M-V_kJ_per_mol": 40.9, "log10_of_the_rate_per_second_in_pure_water": {"ωB97M-V": 5.6, "PBE0-D3(BJ)": 4.9, "r²SCAN-D4": 6.3, "LC-ωPBE-D3(BJ)": 5.6, "CCSD(T)": 3.1, "ωB97M-V in C-PCM": 2.2}}, {"celsius": 80, "barrier_by_ωB97M-V_kJ_per_mol": 50.1, "log10_of_the_rate_per_second_in_pure_water": {"ωB97M-V": 5.5, "PBE0-D3(BJ)": 4.8, "r²SCAN-D4": 6.0, "LC-ωPBE-D3(BJ)": 5.5, "CCSD(T)": 3.3, "ωB97M-V in C-PCM": 2.6}}, {"celsius": 160, "barrier_by_ωB97M-V_kJ_per_mol": 63.6, "log10_of_the_rate_per_second_in_pure_water": {"ωB97M-V": 5.3, "PBE0-D3(BJ)": 4.8, "r²SCAN-D4": 5.8, "LC-ωPBE-D3(BJ)": 5.4, "CCSD(T)": 3.5, "ωB97M-V in C-PCM": 2.9}}], "another_path": {"mechanism": "associative: the centre takes a new group, and the bond breaks afterwards", "points": ["the reactants' complex", "saddle 1", "intermediate 1", {"point": "saddle 3", "what": "Between the two ends of its descents, H23 moves from O10 to O9 and H25 moves from O11 to O10.", "unstable_mode_per_cm": "21i", "that_mode_mostly_changes": ["O11–H25"], "free_energy_at_25_C_kJ_per_mol": {"ωB97M-V": 41.1, "PBE0-D3(BJ)": 46.0, "r²SCAN-D4": 38.6, "LC-ωPBE-D3(BJ)": 40.0, "CCSD(T)": 53.6, "ωB97M-V in C-PCM": 58.7}, "energy_without_thermal_terms_by_ωB97M-V_kJ_per_mol": -6.1, "centre": "Si4", "centre's_charge": 1.93, "centre's_neighbours": [{"atoms": "Si4–N2", "group": "N(C)(Si), which leaves", "length_ang": 1.734, "bond_order": 0.74, "charge": -1.03, "hydrogen_bonds_accepted": 0}, {"atoms": "Si4–F5", "group": "F", "length_ang": 1.649, "bond_order": 0.58, "charge": -0.61, "hydrogen_bonds_accepted": 0, "angle_from_the_leaving_atom": 119}, {"atoms": "Si4–F6", "group": "F", "length_ang": 1.693, "bond_order": 0.52, "charge": -0.64, "hydrogen_bonds_accepted": 0, "angle_from_the_leaving_atom": 95}, {"atoms": "Si4–F7", "group": "F", "length_ang": 1.804, "bond_order": 0.39, "charge": -0.58, "hydrogen_bonds_accepted": 1, "angle_from_the_leaving_atom": 87}, {"atoms": "Si4–O11", "group": "OH", "length_ang": 1.66, "bond_order": 0.73, "charge": -0.94, "hydrogen_bonds_accepted": 0, "angle_from_the_leaving_atom": 125}], "other_changing_bonds": [{"atoms": "O9–H23", "length_ang": 1.054, "bond_order": 0.59}, {"atoms": "O10–H23", "length_ang": 1.452, "bond_order": 0.23}, {"atoms": "O11–H25", "length_ang": 4.109, "bond_order": 0}]}, {"point": "intermediate 3", "what": "an adduct", "molecules": "Si₂CH₇NOF₃⁻ + H₃O⁺ + 2 H₂O", "free_energy_at_25_C_kJ_per_mol": {"ωB97M-V": 22.0, "PBE0-D3(BJ)": 20.8, "r²SCAN-D4": 12.7, "LC-ωPBE-D3(BJ)": 20.0, "CCSD(T)": 35.3, "ωB97M-V in C-PCM": 36.4}, "energy_without_thermal_terms_by_ωB97M-V_kJ_per_mol": -43.7, "centre": "Si4", "centre's_charge": 1.95, "centre's_neighbours": [{"atoms": "Si4–N2", "group": "N(C)(Si), which leaves", "length_ang": 1.749, "bond_order": 0.72, "charge": -1.02, "hydrogen_bonds_accepted": 1}, {"atoms": "Si4–F5", "group": "F", "length_ang": 1.72, "bond_order": 0.48, "charge": -0.63, "hydrogen_bonds_accepted": 0, "angle_from_the_leaving_atom": 90}, {"atoms": "Si4–F6", "group": "F", "length_ang": 1.642, "bond_order": 0.6, "charge": -0.6, "hydrogen_bonds_accepted": 0, "angle_from_the_leaving_atom": 120}, {"atoms": "Si4–F7", "group": "F", "length_ang": 1.708, "bond_order": 0.49, "charge": -0.61, "hydrogen_bonds_accepted": 1, "angle_from_the_leaving_atom": 94}, {"atoms": "Si4–O10", "group": "OH", "length_ang": 1.696, "bond_order": 0.66, "charge": -0.86, "hydrogen_bonds_accepted": 1, "angle_from_the_leaving_atom": 123}]}, {"point": "saddle 4", "what": "Between the two ends of its descents, H21 moves from O9 to N2.", "unstable_mode_per_cm": "632i", "that_mode_mostly_changes": ["N2–H21", "O9–H21"], "free_energy_at_25_C_kJ_per_mol": {"ωB97M-V": 19.3, "PBE0-D3(BJ)": 15.6, "r²SCAN-D4": 7.2, "LC-ωPBE-D3(BJ)": 13.7, "CCSD(T)": 31.3, "ωB97M-V in C-PCM": 28.8}, "energy_without_thermal_terms_by_ωB97M-V_kJ_per_mol": -31.9, "note": "By ωB97M-V, with the thermal terms, it lies under a neighbouring minimum, and so is no barrier from that side.", "centre": "Si4", "centre's_charge": 1.97, "centre's_neighbours": [{"atoms": "Si4–N2", "group": "N(C)(Si), which leaves", "length_ang": 1.798, "bond_order": 0.61, "charge": -0.95, "hydrogen_bonds_accepted": 1}, {"atoms": "Si4–F5", "group": "F", "length_ang": 1.64, "bond_order": 0.61, "charge": -0.59, "hydrogen_bonds_accepted": 0, "angle_from_the_leaving_atom": 117}, {"atoms": "Si4–F6", "group": "F", "length_ang": 1.719, "bond_order": 0.48, "charge": -0.63, "hydrogen_bonds_accepted": 0, "angle_from_the_leaving_atom": 91}, {"atoms": "Si4–F7", "group": "F", "length_ang": 1.687, "bond_order": 0.51, "charge": -0.64, "hydrogen_bonds_accepted": 0, "angle_from_the_leaving_atom": 92}, {"atoms": "Si4–O10", "group": "OH", "length_ang": 1.677, "bond_order": 0.7, "charge": -0.88, "hydrogen_bonds_accepted": 1, "angle_from_the_leaving_atom": 120}], "other_changing_bonds": [{"atoms": "N2–H21", "length_ang": 1.402, "bond_order": 0.33}, {"atoms": "O9–H21", "length_ang": 1.144, "bond_order": 0.5}], "other_imaginary_modes_counted_as_real_per_cm": ["122i"]}, "intermediate 2", "held point 1", "the products' complex"], "barrier_at_25_C_kJ_per_mol": {"ωB97M-V": 41.1, "PBE0-D3(BJ)": 46.0, "r²SCAN-D4": 38.6, "LC-ωPBE-D3(BJ)": 41.1, "CCSD(T)": 53.6, "ωB97M-V in C-PCM": 58.7}}, "net_reaction": {"about": "That bond's reaction with the neutral reagent, between separate molecules in the continuum with no explicit water, each at 1 mol/L but for water, which is pure. Against eight measured equilibria, ωB97M-V's net reactions are 28 kJ/mol (109%) too favourable for the four in which HF replaces a borate's OH, and 6 (47%) off on average for the rest.", "smiles": "CN([SiH3])[Si](F)(F)F + O >> CN[SiH3] + O[Si](F)(F)F", "free_energy_at_25_C_kJ_per_mol": {"ωB97M-V": -34.7, "PBE0-D3(BJ)": -34.2, "r²SCAN-D4": -38.9, "LC-ωPBE-D3(BJ)": -31.3, "CCSD(T)": -34.7, "ωB97M-V in C-PCM": -38.2}, "energy_without_thermal_terms_by_ωB97M-V_kJ_per_mol": -18.4}, "other_saddles_or_held_points": {"about": "These are the structures' own B3LYP-D4 energies, with no thermal terms, above the reactants' complex. None is on the paths above.", "list": [{"between": ["intermediate 2", "an adduct"], "is_a_saddle": true, "energy_kJ_per_mol": -31.0, "changing_bonds_ang": ["Si–O 2.84"]}, {"between": ["the products' complex", "an adduct"], "is_a_saddle": true, "energy_kJ_per_mol": -16.8, "changing_bonds_ang": ["N–Si 3.10"]}]}, "starts_in_the_search": 10097, "doubts": ["Some of these results are doubtful; see the notes after them."], "series": ["SiF₃ bound to N, in which what changes is the group that leaves", "SiF₃–N(CH₃)SiH₃ with each etchant"], "structures_ang": {"the separate cluster": ["C -1.353 0.656 0.181", "N -0.019 0.011 0.010", "Si -0.064 -1.635 -0.594", "Si 1.324 0.924 0.390", "F 2.676 0.118 0.168", "F 1.345 1.439 1.900", "F 1.455 2.268 -0.460", "H -1.980 0.064 0.866", "H -1.257 1.666 0.606", "H -1.867 0.746 -0.789", "H -0.738 -1.652 -1.915", "H -0.845 -2.475 0.345", "H 1.324 -2.130 -0.708"], "the reactants' complex": ["C 1.370 2.284 -0.854", "N 1.543 1.205 0.159", "Si 2.770 0.015 -0.231", "Si 0.518 1.206 1.476", "F 0.935 0.158 2.595", "F -1.024 0.956 1.154", "F 0.494 2.629 2.205", "O -2.374 -2.144 1.431", "O -3.421 -0.618 -0.601", "O -0.985 -0.578 -1.873", "O 0.111 -1.765 0.329", "H 0.584 2.991 -0.554", "H 1.085 1.861 -1.831", "H 2.305 2.852 -0.975", "H 2.977 -0.874 0.930", "H 2.386 -0.762 -1.433", "H 4.021 0.752 -0.541", "H -2.843 -1.597 0.753", "H -2.492 -1.668 2.267", "H -4.063 -1.077 -1.163", "H -2.593 -0.563 -1.142", "H -0.489 -0.986 -1.119", "H -0.621 0.316 -1.961", "H 0.543 -2.619 0.183", "H -0.737 -1.973 0.795"], "saddle 1": ["C 0.467 -1.576 -1.913", "N 0.976 -0.216 -1.619", "Si 0.618 0.971 -2.850", "Si 1.780 0.178 -0.187", "F 2.999 1.134 -0.710", "F 2.672 -0.951 0.520", "F 1.151 1.260 0.822", "O -0.156 0.011 3.522", "O -2.231 1.487 2.460", "O -2.207 -0.111 0.244", "O 0.178 -1.038 0.951", "H 1.022 -2.337 -1.348", "H -0.603 -1.674 -1.674", "H 0.605 -1.803 -2.982", "H -0.826 0.892 -3.187", "H 0.941 2.315 -2.321", "H 1.394 0.709 -4.089", "H 0.084 -0.405 2.662", "H 0.613 0.550 3.763", "H -1.510 1.008 2.939", "H -3.012 1.407 3.028", "H -2.310 0.527 0.995", "H -2.130 0.437 -0.552", "H -0.736 -0.771 0.639", "H 0.220 -2.004 0.884"], "intermediate 1": ["C 0.689 -1.435 -1.978", "N 0.358 -0.027 -1.677", "Si 1.325 1.228 -2.409", "Si -0.928 0.397 -0.616", "F -1.306 -1.200 -0.189", "F -2.464 0.600 -1.153", "F -0.633 2.054 -0.849", "O -0.537 -0.967 2.951", "O -0.163 -3.145 1.385", "O 0.080 2.962 2.019", "O -0.711 0.707 1.080", "H -0.181 -1.981 -2.374", "H 1.483 -1.484 -2.735", "H 1.048 -1.972 -1.085", "H 0.566 2.121 -3.322", "H 2.353 0.535 -3.229", "H 2.047 2.077 -1.427", "H -0.367 -1.843 2.514", "H -1.369 -1.075 3.440", "H 0.763 -3.344 1.175", "H -0.475 -2.586 0.646", "H -0.126 3.044 2.965", "H -0.353 3.724 1.601", "H -0.415 1.621 1.428", "H -0.683 -0.011 1.839"], "saddle 2": ["C 0.847 -0.828 -1.932", "N 0.165 0.339 -1.341", "Si 0.960 1.886 -1.426", "Si -1.391 0.240 -0.580", "F -1.458 -1.515 -0.755", "F -2.754 0.296 -1.502", "F -1.439 1.954 -0.437", "O 1.480 -1.189 1.732", "O -0.166 -2.885 0.909", "O -1.559 2.227 2.736", "O -1.595 0.018 1.053", "H 0.213 -1.338 -2.673", "H 1.765 -0.511 -2.449", "H 1.139 -1.569 -1.172", "H 0.310 2.877 -2.324", "H 2.312 1.626 -1.995", "H 1.174 2.531 -0.105", "H 0.568 -2.208 1.261", "H 2.385 -1.359 1.422", "H -0.718 -2.378 0.220", "H 0.286 -3.616 0.447", "H -1.188 1.995 3.602", "H -0.970 2.921 2.399", "H 1.218 -0.352 1.311", "H -1.583 0.835 1.599"], "intermediate 2": ["C 2.894 1.120 1.273", "N 1.577 0.533 0.867", "Si 0.316 0.663 2.177", "Si 0.913 1.157 -0.900", "F 0.400 1.709 -2.390", "F 2.241 0.474 -1.550", "F 1.097 2.677 -0.347", "O -2.508 0.142 -2.225", "O -0.629 -2.486 -0.202", "O -0.430 0.270 -0.587", "O -2.977 -2.493 -1.645", "H 3.596 1.061 0.433", "H 3.306 0.571 2.130", "H 2.756 2.173 1.552", "H -0.475 1.885 1.944", "H 1.061 0.771 3.451", "H -0.504 -0.561 2.163", "H -2.798 -0.788 -2.040", "H -3.245 0.704 -1.942", "H -0.736 -2.658 0.746", "H 1.739 -0.472 0.719", "H -1.195 0.302 -1.234", "H -0.487 -1.515 -0.265", "H -3.733 -2.651 -1.058", "H -2.179 -2.586 -1.069"], "held point 1": ["C 0.466 -1.745 0.091", "N 1.127 -0.682 0.839", "Si 2.774 -0.710 1.314", "Si 1.003 1.790 -1.516", "F 2.094 2.221 -0.444", "F 1.519 0.459 -2.214", "F 1.070 2.890 -2.666", "O -2.538 -0.070 -1.867", "O -3.038 -0.637 0.785", "O -0.478 1.701 -0.963", "O -1.252 1.276 1.410", "H -0.344 -1.339 -0.535", "H 1.186 -2.235 -0.584", "H 0.032 -2.530 0.739", "H 3.647 -0.830 0.115", "H 3.150 -1.845 2.211", "H 3.058 0.556 2.033", "H -1.705 2.039 1.802", "H -1.794 0.543 -1.699", "H -2.904 -0.550 -0.191", "H -2.705 -1.520 1.008", "H -0.760 1.558 0.022", "H -2.145 -0.810 -2.355", "H -1.949 0.574 1.286", "H 0.485 -0.104 1.378"], "the products' complex": ["C 0.774 -2.614 -0.905", "N 0.829 -1.183 -0.484", "Si 2.264 -0.220 -1.081", "Si -1.603 1.718 -0.887", "F -1.300 2.871 -2.014", "F -3.262 1.765 -1.297", "F 0.047 1.671 -0.497", "O -1.932 2.209 0.679", "O 0.783 -0.959 2.298", "O -0.496 1.383 2.853", "O -1.491 0.112 -1.344", "H 1.641 -3.150 -0.499", "H -0.151 -3.061 -0.520", "H 0.782 -2.677 -2.001", "H 1.896 0.340 -2.393", "H 3.352 -1.211 -1.209", "H 2.583 0.794 -0.064", "H 0.307 -0.116 2.514", "H -2.872 2.342 0.870", "H 0.273 -1.658 2.735", "H 0.793 -1.133 0.568", "H -0.993 1.711 2.063", "H 0.142 2.083 3.057", "H -2.314 -0.304 -1.639", "H -0.052 -0.713 -0.803"], "saddle 3": ["C 0.683 -2.838 1.517", "N -0.175 -1.798 0.915", "Si -1.660 -2.296 0.158", "Si 0.296 -0.129 0.948", "F -0.234 0.819 2.188", "F 1.756 -0.396 1.761", "F -1.279 0.244 0.151", "O 3.790 0.856 -0.388", "O -1.610 1.463 -2.006", "O -1.680 3.925 -1.544", "O 1.016 0.675 -0.314", "H 0.828 -2.674 2.597", "H 1.678 -2.874 1.047", "H 0.224 -3.829 1.394", "H -1.694 -3.781 0.252", "H -2.896 -1.806 0.825", "H -1.757 -1.962 -1.287", "H 4.090 1.676 -0.812", "H 4.192 0.880 0.494", "H -1.434 0.960 -1.138", "H -0.863 1.285 -2.607", "H -2.563 4.202 -1.246", "H -1.629 2.497 -1.802", "H 1.997 0.726 -0.277", "H -1.078 4.174 -0.823"], "intermediate 3": ["C -0.639 -1.411 1.166", "N -0.418 -1.147 -0.278", "Si 0.109 -2.505 -1.260", "Si -1.217 0.187 -1.078", "F -0.718 -0.431 -2.603", "F -2.780 0.041 -1.557", "F -1.757 0.892 0.381", "O 1.252 2.437 0.358", "O 2.218 0.061 0.389", "O -0.442 1.655 -1.429", "O -0.454 2.385 2.267", "H -0.036 -2.272 1.487", "H -1.694 -1.634 1.392", "H -0.336 -0.548 1.775", "H 1.253 -2.171 -2.141", "H 0.581 -3.539 -0.301", "H -0.968 -3.127 -2.072", "H 0.670 2.485 1.204", "H 1.763 1.548 0.418", "H 2.876 -0.100 -0.306", "H 1.397 -0.388 0.078", "H 0.579 2.253 -0.388", "H -0.017 1.669 -2.300", "H -0.179 1.872 3.043", "H -1.043 1.789 1.755"], "saddle 4": ["C -0.235 -1.438 1.376", "N -0.457 -0.928 -0.015", "Si -0.236 -2.205 -1.237", "Si -1.858 0.182 -0.212", "F -3.226 -0.182 0.616", "F -2.450 -0.756 -1.526", "F -1.345 1.149 1.071", "O 2.536 0.722 2.211", "O 1.634 0.504 -0.254", "O -1.739 1.517 -1.219", "O 0.690 2.789 -1.115", "H -0.169 -0.599 2.077", "H 0.708 -2.001 1.418", "H -1.053 -2.103 1.695", "H 1.065 -2.837 -0.900", "H -1.285 -3.247 -1.168", "H -0.137 -1.607 -2.583", "H 3.000 1.556 2.391", "H 1.369 1.418 -0.598", "H 1.994 0.625 0.680", "H 0.676 -0.117 -0.174", "H 1.784 0.718 2.826", "H -2.009 1.348 -2.134", "H 0.976 3.037 -2.008", "H -0.236 2.457 -1.219"]}, "notes_on_the_results": {"doubts": ["For saddle 3: the surface is so flat that the vibrations don't confirm it as a saddle.", "For saddle 4: a further imaginary mode of 122i cm⁻¹ remained, though it was pushed along that mode and relaxed again."]}, "run_times": ["search by a learned potential (OrbMol-v2) plus a model of solvation (25 atoms): 1,403 s on 32 vCPUs (Intel Xeon).", "convergence of saddles, with the descents to their ends, by B3LYP-D4 in C-PCM water, in PySCF, 8 runs (25 atoms): 311 to 3,398 s each on 8 vCPUs (AMD EPYC, Intel Xeon).", "relaxation of the lowest candidates by B3LYP-D4 in C-PCM water, in PySCF, 6 runs (25 atoms): 274 to 900 s each on 8 vCPUs (AMD EPYC, Intel Xeon).", "vibrations by B3LYP-D4 in C-PCM water, in PySCF, 11 runs (13 to 25 atoms): 160 to 887 s each on 16 vCPUs (AMD EPYC, Intel Xeon).", "def2-TZVPD single points in PySCF, in four functionals in SMD water, and in ωB97M-V also in C-PCM and a vacuum, 18 runs (3 to 25 atoms): 18 to 984 s each on 4 vCPUs (AMD EPYC, Intel Xeon).", "search by a learned potential (OrbMol-v2) plus a model of solvation, 2 runs (12 to 13 atoms): 49 to 287 s each on 16 vCPUs (AMD EPYC).", "relaxation of the lowest candidates by B3LYP-D4 in C-PCM water, in PySCF, 5 runs (3 to 13 atoms): 16 to 237 s each on 4 vCPUs (AMD EPYC, Intel Xeon).", "vibrations by B3LYP-D4 in C-PCM water, in PySCF, 4 runs (3 to 12 atoms): 7 to 235 s each on 4 vCPUs (AMD EPYC, Intel Xeon).", "search by a learned potential (OrbMol-v2) plus a model of solvation, 3 runs (3 to 10 atoms): 10 to 93 s each on 4 vCPUs (AMD EPYC)."]}